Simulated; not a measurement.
{"formula": "TiRhSi", "space_group": "Pnma", "property": "surface energy and work function", "of": {"face": "(0 0 1)", "termination": "Ti, with Si at 0.46 Å beneath it as cut"}, "method": {"name": "r²SCAN on a slab", "program": "dft", "known_error": "In our r²SCAN tests, work functions were 0.2 eV too low on average and up to 0.7 (37 faces of 16 crystals), and five elements' mean surface energies within 21% of measurement; compounds' are untested."}, "notes": ["The surface stress is rough: in our test on one face of a metal, it went from 0.8 to 1.9 N/m with the mesh and the thickness.", "The cut breaks 25.2 Ti–Rh (2.85 to 2.86 Å), 16.8 Ti–Si (2.70 Å), 8.4 Rh–Si (2.39 Å) and 8.4 Ti–Ti (3.27 Å) bonds per nm², for the two new faces together.", "The slab is bare and stoichiometric. A learned potential (PET-OMat) chose its cut and starting positions, from which r²SCAN relaxed it. A reconstruction may have been missed, and no other thickness was tried."], "caution": "The crystal's structure or ground state is in some doubt; see the notes after the results.", "values": {"surface_energy_J_per_m2": 2.56, "work_function_eV": 3.86, "tensile_surface_stress_averaged_over_directions_N_per_m": 1.5, "outer_atoms_move_out_from_slab_middle_A": {"Ti": -0.25}}, "structure": {"cell": {"a": 6.258, "b": 3.804, "c": 7.222}, "sites": [["Ti", "4c", 0.0238, 0.25, 0.1838], ["Rh", "4c", 0.1515, 0.25, 0.5648], ["Si", "4c", 0.269, 0.25, 0.8797]], "relaxed_in": "r²SCAN", "starting_structure": "a calculated one from the Materials Project", "slab": {"atoms": 24, "thickness_A": 14.4, "surface_cell": {"a": 3.8, "b": 6.26, "gamma": 90.0}}}, "ground_state": {"method": "r²SCAN", "program": "dft", "energy_above_hull_meV_per_atom": 0, "magnetic_order": "none"}, "notes_on_the_results": {"notes": ["Another cut of this face gives 2.54 J/m².", "The remaining notes are on the crystal's structure and ground state.", "Learned potentials relaxed some other structures of this formula and put them higher, and DFT didn't calculate them, so one may still be lower."]}, "run_times": {"this_property": ["The learned potential PET-OMat, first guess at the structure, which DFT may not use (12 atoms): 8 s on 4 vCPUs (AMD EPYC).", "The learned potential PET-OMat, screening and relaxations of candidate slabs, 4 runs (at most 112 atoms): from 37 s (1 face) to 3.8 min (13 faces) on 16 vCPUs, summing to 5.8 min.", "r²SCAN relaxation in a fixed cell, 4 runs (cell with vacuum): from 36 s (24 atoms, 50 k-points, 7 steps) to 51 s (36 atoms, 40 k-points, 6 steps) on 16 vCPUs (AMD EPYC), summing to 2.9 min.", "r²SCAN single point, 7 runs: from 13 s (12 atoms, 1,320 k-points) to 61 s (24 atoms, 135 k-points, cell with vacuum) on 16 vCPUs, summing to 3.6 min.", "Together these used 3.3 vCPU-hours.", "These runs were for 4 cuts of its faces together."]}}